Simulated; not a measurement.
{"formula": "CuMg3O4", "space_group": "Pm-3m", "property": "thermal expansion", "method": {"name": "harmonic phonons by finite displacements in r²SCAN", "program": "Our DFT code for the forces and phonopy 4.13 for the interpolation, with our own scripts for the force constants and sums", "known_error": "In our tests of r²SCAN, 11 of 136 crystals with a measured structure had an imaginary mode, and in 7 crystals whose lowest mode was at 20i to 73i cm⁻¹, VASP's lay within 9 cm⁻¹ of it."}, "notes": ["Its magnetic state has less symmetry than its space group, as has any distortion that comes with it, which can split modes, and where it makes two kinds of one named point, the softer is listed.", "The electrons are smeared by 0.15 eV, which weakens any anomaly that comes from the Fermi surface.", "The k-points can move a metal's low modes far: in our tests a denser mesh raised one by half in one metal, and made a large imaginary one real in another.", "The spectrum is that of this magnetic state, and weak moments that the real metal lacks could hide an instability.", "The remaining notes are on the crystal's structure and ground state.", "Without a U, r²SCAN can turn an insulating oxide or halide with moments into a metal.", "r²SCAN can give a metal moments that are too large, or that the real one lacks, and can choose the wrong order."], "caution": "Some of these results are doubtful; see the notes after them.", "structure": {"cell": {"a": 4.199}, "sites": [["Cu", "1a", 0, 0, 0], ["Mg", "3c", 0, 0.5, 0.5], ["O", "1b", 0.5, 0.5, 0.5], ["O", "3d", 0.5, 0, 0]], "relaxed_in": "r²SCAN", "starting_structure": "a calculated one from the Materials Project"}, "values": {"mean_linear_expansion_at_300_K_1e-6_per_K": null}, "ground_state": {"method": "r²SCAN", "program": "our DFT code", "energy_above_hull_meV_per_atom": 30, "magnetic_order": "antiferromagnetic"}, "notes_on_the_results": {"notes": ["No expansion was calculated, since the quasi-harmonic approximation needs every phonon to be real.", "The imaginary modes weren't calculated again with more k-points, although too few can make one where the bands are steep.", "There are imaginary modes at 3 of the 6 wavevectors that were calculated. The lowest calculated mode is 375i cm⁻¹ at R. It has 100% of its kinetic energy on O. O moves furthest. So in r²SCAN the crystal would distort at 0 K, but that functional can invent such a mode in a magnetic metal. In our test it gave a stable ferromagnet (hcp Co) a mode of about 250i cm⁻¹ in two codes, where PBEsol has a real one at 266 cm⁻¹.", "The remaining notes are on the crystal's structure and ground state.", "In its magnetic order, a distortion strains the crystal by up to 0.3%, which is averaged out in the structure that is given."]}, "run_times": {"this_property": ["Our DFT code, r²SCAN single point, 29 runs (spin-polarised): from 16 s (16 atoms, 576 k-points) to 2.6 min (32 atoms, 288 k-points) on 16 vCPUs (AMD EPYC), summing to 34 min.", "phonopy, phonon spectrum and thermal properties from given force constants (8 atoms): 2 s on 4 vCPUs (Intel Xeon).", "phonopy, phonon density of states from given force constants (8 atoms): 1 s on 4 vCPUs (Intel Xeon).", "Together these used 9.2 vCPU-hours."]}}